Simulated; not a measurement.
{"property": "hyperfine couplings of a paramagnetic defect, as ESR and ENDOR would see them", "host": "monoclinic HfO₂", "formula": "HfO2", "defect": "La on a site of Hf next to N on a site of O", "symbol": "La_Hf–N_O", "charge": -1, "spin_S": "1/2", "lies_on": "site 1 of O's 2 kinds (4 Hf at a mean 2.20 Å in the crystal)", "method": "Every coupling is calculated by DFT, and not measured, in the plane-wave PAW program VASP 6.6.1 (a patched build), with the tensors as in Szász, Hornos, Marsman and Gali (Phys. Rev. B 88, 075202). Each is under its method's name: the screened hybrid HSE06; DD-PBE0, an unscreened hybrid with a share of 1/ε∞ = 0.22 of exact exchange (with ε∞ from r²SCAN in our DFT code); the meta-GGA r²SCAN; or the GGA PBEsol. With less exact exchange a trapped carrier tends to spread further. The cell has 144 sites, on r²SCAN's lattice from our DFT code, with the Γ point alone, a cutoff of 400 eV and the PAW files Hf_sv, La_GW, N and O. The starting structure and the spin came from an earlier search over sites, shapes and spins, in r²SCAN and HSE06 in our DFT code. HSE06 relaxed it at that spin, aiming at forces under 0.05 eV/Å. Each method was then made self-consistent at that one structure and spin, from HSE06's orbitals. The contact term includes VASP's perturbative term for the core's polarisation at N and O, which VASP finds with a GGA's potential in every method. It leaves out the frozen core's polarisation at Hf and La. No quadrupole coupling is given for La and Hf, as the field gradient there depends too much on the PAW file or on spin–orbit coupling. The calculation is scalar-relativistic, with no spin–orbit coupling, and so has no g shift and no orbital term. It has no vibrations either. Nuclear spins, moments and abundances are from EasySpin's table, after Stone (IAEA INDC(NDS)-0658 and 0650).", "lab_check": "For nuclei other than transition-metal guests' own, the method passed its check against 73 measured couplings of 45 centres: HSE06's median error in a coupling's size was 7%, with 65 within 30%. DD-PBE0's was 7%, r²SCAN's 10% and PBEsol's 19%. HSE06's median error in 16 measured quadrupole couplings' sizes was 8%, and 58 of 71 centres had the point group of their source's model. Signs weren't checked, and many of the measured values were read from abstracts or from others' tables. Another 8 measured centres have no finished calculation.", "known_error": "In tests in HSE06 on a few centres, the largest coupling of the atom with the most spin changed by up to 7% in a cell twice as large (5 centres, in SiC, AlN, Si₃N₄ and HfO₂), by up to 3% with a higher cutoff and finer grids (9 centres), and by under 1% when relaxed further (10). In the first two of those tests, weaker couplings changed by up to 11% and 6%. All of those were at the Γ point. For five more centres in smaller cells of InGaZnO₄, In₂O₃ and ZnO, three of them at a mean-value point, the higher cutoff and finer grids changed none by over 4%. In narrower gaps the spin reaches further, and the errors are larger: for Se⁺ in Si, in PBEsol, 512 sites on a mesh changed the nearest Si's coupling by about 20%, and a weaker one by over a factor of two. Each PAW file was tested on a few small radicals or free ions, against all-electron X2C in PySCF in the same functional, with the coupling's operator by our own code. Each isotope below has VASP's error in a for the worst test with s-like spin, and for the worst with pure p or d spin, whose a comes from polarisation alone, where there was such a test. Those errors are percentages of the all-electron HSE06 value, and a positive one lies on the side away from zero. With p or d spin, much of r²SCAN's and PBEsol's difference from HSE06 in a is this error in the core's treatment, so b and the atoms' spins compare the functionals more fairly. The field gradients weren't tested in that way. Quadrupole couplings of B, Zn, Ga, Ge and In may be somewhat off. Searching 61 defects again, with three times the random moves, found a lower state at 7 of their 183 stable charges (4%).", "definitions": "Couplings are for H = S·A·I, with the state's whole spin S, and include the sign of the isotope's magnetic moment. The isotropic part a is the contact term. The axial part b is half of the dipolar principal value of largest size, so an axial tensor has a + 2b along its axis and a − b across it. At g = 2, 28.0 MHz splits a line by 1 mT. Vzz is the electric field gradient's principal value of largest size, and η is |Vxx − Vyy|/|Vzz|. In the methods other than HSE06, b and Vzz are from the principal values whose axes lie nearest to HSE06's. An atom's spin is the net spin, in electrons, of all the space that is nearer to it than to any other atom, so a vacancy's is shared among its neighbours. The parts by angular momentum are those within its PAW sphere, which misses much of a diffuse orbital and can take in some of a neighbour's. Places are in Å from the defect's middle. They and the axes are in the Cartesian frame of the primitive cell below. A small v is a vacancy.", "notes": ["In the search this charge was never the lowest, at any Fermi level in the gap, so it would be seen only out of equilibrium, as after light or irradiation."], "structure_in_HSE06": {"in_words": "One La lies on a 7-fold site of Hf, with 6 O at 2.23 to 2.44 Å and 1 N at 2.42 Å. One N lies on a 4-fold site of O, with 3 Hf at 2.17 to 2.24 Å, 1 La at 2.42 Å and 6 O at 2.58 to 2.81 Å. Those two atoms are 2.42 Å apart.", "atoms_as_element_x_y_z_spin": ["La 0.64 -0.59 0.85 0.05", "N -0.64 0.59 -0.85 0.81", "Hf -1.22 -1.03 -2.17 0.00", "Hf 1.08 1.68 -1.72 0.00", "O 2.55 -1.66 1.29 0.02", "Hf -1.62 2.08 0.51 0.00", "O 1.82 1.19 0.14 0.01", "O -0.18 -2.17 -0.64 0.01", "O 1.41 0.15 2.98 0.01", "O -1.07 0.67 2.01 0.01", "O -0.61 -2.21 2.17 0.00", "O -0.09 0.60 -3.36 0.03", "O -0.05 3.24 -0.50 0.00", "O -2.36 2.72 -1.40 0.03", "O -2.92 0.12 -2.42 0.01", "O -3.38 1.02 0.24 0.00"]}, "spin_on_all_atoms_by_element": {"HSE06": {"Hf": -0.01, "La": 0.05, "N": 0.81, "O": 0.14}, "DD-PBE0": {"Hf": -0.01, "La": 0.05, "N": 0.8, "O": 0.15}, "r²SCAN": {"Hf": -0.01, "La": 0.05, "N": 0.78, "O": 0.17}, "PBEsol": {"Hf": 0.0, "La": 0.06, "N": 0.7, "O": 0.24}}, "isotopes": {"¹³⁹La": {"I": "7/2", "γ/2π_MHz/T": 6.061, "Q_barn": 0.2, "natural_abundance_percent": 99.91, "tests_on_radicals": {"with pure d spin": "none", "with s-like spin": {"all_electron_a_in_HSE06_MHz": 2920, "VASP's_error_percent": {"HSE06": -8, "r²SCAN": -11, "PBEsol": -17}}, "VASP's_error_in_b_in_HSE06_percent": -2}}, "¹⁴N": {"I": "1", "γ/2π_MHz/T": 3.078, "Q_barn": 0.02044, "natural_abundance_percent": 99.632, "tests_on_radicals": {"with s-like spin": {"all_electron_a_in_HSE06_MHz": 127, "VASP's_error_percent": {"HSE06": 2, "r²SCAN": 13, "PBEsol": 5}}, "with pure p spin": {"all_electron_a_in_HSE06_MHz": 26.2, "VASP's_error_percent": {"HSE06": 6, "r²SCAN": 67, "PBEsol": 22}}, "VASP's_error_in_b_in_HSE06_percent": 3}}, "¹⁷O": {"I": "5/2", "γ/2π_MHz/T": -5.774, "Q_barn": -0.0256, "natural_abundance_percent": 0.038, "tests_on_radicals": {"with s-like spin": {"all_electron_a_in_HSE06_MHz": -275, "VASP's_error_percent": {"HSE06": 3, "r²SCAN": 15, "PBEsol": 6}}, "with pure p spin": {"all_electron_a_in_HSE06_MHz": -58.8, "VASP's_error_percent": {"HSE06": 5, "r²SCAN": 69, "PBEsol": 19}}, "VASP's_error_in_b_in_HSE06_percent": 2}}, "¹⁷⁷Hf": {"I": "7/2", "γ/2π_MHz/T": 1.728, "Q_barn": 3.37, "natural_abundance_percent": 18.6, "tests_on_radicals": {"with pure d spin": "none", "with s-like spin": {"all_electron_a_in_HSE06_MHz": 511, "VASP's_error_percent": {"HSE06": 10, "r²SCAN": 10, "PBEsol": 12}}, "VASP's_error_in_b_in_HSE06_percent": -7}}}, "about_the_shells": "No symmetry was imposed on the runs. The approximate point group has those of the crystal's operations that keep the nearby atoms within 0.07 Å (0.2 Å in a flexible network, if its bonds match), and the main spins and their couplings within 15%, in HSE06 or on a mesh if one was run. Spins and tensors are averaged over it, since the supercell and its k-point often have less symmetry than the defect. Where they split like nuclei by more than that, the group found is too low. A shell is the nuclei of one element that lie about as far from the defect's middle and whose principal values match within about 5% of the largest, by symmetry or by chance. Its values are their mean, and its place, neighbours and axis are those of one of them. Only the defect's own atoms, those with the most spin and the most strongly coupled are given, and none that lies nearly as close to the defect's image in the next cell. The values are for one frozen structure, whose spin can be gathered on fewer atoms than ESR finds. A real centre that hops or tunnels between like distortions shows their average, and one on another of the host's sites may differ.", "approximate_point_group": "C1", "shells": [{"nucleus": "¹³⁹La", "count": 1, "role": "the defect's own", "place_Å": "0.64 -0.59 0.85", "from_the_nearest_atom_with_the_most_spin_Å": 2.42, "neighbours": "6 O at 2.23 to 2.44 Å and 1 N at 2.42 Å", "spin_on_each_atom": {"HSE06": 0.053, "DD-PBE0": 0.053, "r²SCAN": 0.054, "PBEsol": 0.057}, "spin_in_its_sphere_in_HSE06": {"s": 0.005, "p": 0.029, "d": 0.014, "f": 0.007}, "isotropic_a_MHz": {"HSE06": 165, "DD-PBE0": 158, "r²SCAN": 189, "PBEsol": 91.9}, "axial_b_MHz": {"HSE06": 73.0, "DD-PBE0": 73.7, "r²SCAN": 76.5, "PBEsol": 83.0}, "principal_values_in_HSE06_MHz": [311, 91.9, 91.3], "axis_of_b_in_HSE06": "0.57 -0.47 0.67"}, {"nucleus": "¹⁴N", "count": 1, "role": "the defect's own and the one with the most spin in HSE06", "place_Å": "-0.64 0.59 -0.85", "neighbours": "3 Hf at 2.17 to 2.24 Å and 1 La at 2.42 Å", "spin_on_each_atom": {"HSE06": 0.811, "DD-PBE0": 0.804, "r²SCAN": 0.783, "PBEsol": 0.7}, "spin_in_its_sphere_in_HSE06": {"s": 0.017, "p": 0.519}, "isotropic_a_MHz": {"HSE06": 19.7, "DD-PBE0": 18.7, "r²SCAN": 42.3, "PBEsol": 15.5}, "core's_part_of_a_in_HSE06_MHz": -37.4, "axial_b_MHz": {"HSE06": 36.8, "DD-PBE0": 36.6, "r²SCAN": 36.4, "PBEsol": 31.6}, "principal_values_in_HSE06_MHz": [93.2, -17.4, -16.8], "axis_of_b_in_HSE06": "0.44 -0.49 0.76", "quadrupole_coupling_eQVzz/h_MHz": {"HSE06": 5.74, "DD-PBE0": 5.72, "r²SCAN": 5.52, "PBEsol": 4.94}, "η_in_HSE06": 0.05}, {"nucleus": "¹⁷O", "count": 1, "place_Å": "-0.09 0.60 -3.36", "from_the_nearest_atom_with_the_most_spin_Å": 2.58, "neighbours": "4 Hf at 2.11 to 2.32 Å", "spin_on_each_atom": {"HSE06": 0.032, "DD-PBE0": 0.033, "r²SCAN": 0.035, "PBEsol": 0.044}, "spin_in_its_sphere_in_HSE06": {"s": 0.002, "p": 0.027}, "isotropic_a_MHz": {"HSE06": -15.0, "DD-PBE0": -14.8, "r²SCAN": -16.7, "PBEsol": -13.3}, "core's_part_of_a_in_HSE06_MHz": 4.3, "axial_b_MHz": {"HSE06": -5.62, "DD-PBE0": -5.74, "r²SCAN": -6.29, "PBEsol": -7.1}, "principal_values_in_HSE06_MHz": [-26.2, -9.4, -9.27], "axis_of_b_in_HSE06": "-0.35 0.25 0.90", "quadrupole_coupling_eQVzz/h_MHz": {"HSE06": -0.82, "DD-PBE0": -0.82, "r²SCAN": -0.85, "PBEsol": -0.82}, "η_in_HSE06": 0.85}, {"nucleus": "¹⁷⁷Hf", "count": 1, "place_Å": "-1.22 -1.03 -2.17", "from_the_nearest_atom_with_the_most_spin_Å": 2.17, "neighbours": "6 O at 2.04 to 2.32 Å and 1 N at 2.17 Å", "spin_on_each_atom": {"HSE06": -0.003, "DD-PBE0": -0.003, "r²SCAN": -0.004, "PBEsol": -0.002}, "spin_in_its_sphere_in_HSE06": {"s": -0.001, "p": -0.001, "d": -0.003}, "isotropic_a_MHz": {"HSE06": -19.6, "DD-PBE0": -19.3, "r²SCAN": -22.4, "PBEsol": -17.2}, "axial_b_MHz": {"HSE06": -0.91, "DD-PBE0": -0.89, "r²SCAN": -0.92, "PBEsol": -0.63}, "principal_values_in_HSE06_MHz": [-21.4, -19.5, -17.9]}, {"nucleus": "¹⁷⁷Hf", "count": 1, "place_Å": "-1.62 2.08 0.51", "from_the_nearest_atom_with_the_most_spin_Å": 2.24, "neighbours": "6 O at 2.05 to 2.24 Å and 1 N at 2.24 Å", "spin_on_each_atom": {"HSE06": -0.005, "DD-PBE0": -0.004, "r²SCAN": -0.006, "PBEsol": -0.003}, "spin_in_its_sphere_in_HSE06": {"p": -0.001, "d": -0.006}, "isotropic_a_MHz": {"HSE06": -17.9, "DD-PBE0": -17.6, "r²SCAN": -19.7, "PBEsol": -14.7}, "axial_b_MHz": {"HSE06": -0.93, "DD-PBE0": -0.91, "r²SCAN": -1.03, "PBEsol": -0.72}, "principal_values_in_HSE06_MHz": [-19.8, -17.4, -16.7], "axis_of_b_in_HSE06": "-0.42 0.80 0.43"}, {"nucleus": "¹⁷O", "count": 1, "place_Å": "-2.36 2.72 -1.40", "from_the_nearest_atom_with_the_most_spin_Å": 2.79, "neighbours": "3 Hf at 2.05 to 2.15 Å", "spin_on_each_atom": {"HSE06": 0.032, "DD-PBE0": 0.033, "r²SCAN": 0.036, "PBEsol": 0.044}, "spin_in_its_sphere_in_HSE06": {"s": 0.001, "p": 0.027}, "isotropic_a_MHz": {"HSE06": -8.67, "DD-PBE0": -8.43, "r²SCAN": -10.3, "PBEsol": -6.72}, "core's_part_of_a_in_HSE06_MHz": 4.42, "axial_b_MHz": {"HSE06": -5.56, "DD-PBE0": -5.67, "r²SCAN": -6.17, "PBEsol": -6.95}, "principal_values_in_HSE06_MHz": [-19.8, -3.18, -3.04], "axis_of_b_in_HSE06": "-0.65 0.76 0.01", "quadrupole_coupling_eQVzz/h_MHz": {"HSE06": -0.7, "DD-PBE0": -0.67, "r²SCAN": -0.55, "PBEsol": -0.52}, "η_in_HSE06": 0.52}, {"nucleus": "¹⁷O", "count": 1, "place_Å": "2.55 -1.66 1.29", "from_the_nearest_atom_with_the_most_spin_Å": 4.45, "neighbours": "2 Hf at 1.97 to 2.05 Å and 1 La at 2.23 Å", "spin_on_each_atom": {"HSE06": 0.017, "DD-PBE0": 0.017, "r²SCAN": 0.022, "PBEsol": 0.034}, "spin_in_its_sphere_in_HSE06": {"s": 0.001, "p": 0.014}, "isotropic_a_MHz": {"HSE06": -8.28, "DD-PBE0": -8.24, "r²SCAN": -9.72, "PBEsol": -8.27}, "core's_part_of_a_in_HSE06_MHz": 2.34, "axial_b_MHz": {"HSE06": -2.95, "DD-PBE0": -3.06, "r²SCAN": -3.86, "PBEsol": -5.57}, "principal_values_in_HSE06_MHz": [-14.2, -5.39, -5.26], "axis_of_b_in_HSE06": "0.94 -0.34 0.02", "quadrupole_coupling_eQVzz/h_MHz": {"HSE06": 1.52, "DD-PBE0": 1.51, "r²SCAN": 1.46, "PBEsol": 1.12}, "η_in_HSE06": 0.42}, {"nucleus": "¹⁷⁷Hf", "count": 1, "place_Å": "1.08 1.68 -1.72", "from_the_nearest_atom_with_the_most_spin_Å": 2.22, "neighbours": "6 O at 2.04 to 2.29 Å and 1 N at 2.22 Å", "spin_on_each_atom": {"HSE06": -0.004, "DD-PBE0": -0.003, "r²SCAN": -0.004, "PBEsol": -0.002}, "spin_in_its_sphere_in_HSE06": {"d": -0.006}, "isotropic_a_MHz": {"HSE06": -11.8, "DD-PBE0": -11.4, "r²SCAN": -13.3, "PBEsol": -9.32}, "axial_b_MHz": {"HSE06": 1.2, "DD-PBE0": 1.2, "r²SCAN": 1.17, "PBEsol": 1.15}, "principal_values_in_HSE06_MHz": [-13.4, -12.6, -9.37], "axis_of_b_in_HSE06": "0.94 -0.26 -0.23"}], "agreement_between_methods": {"about": "Each is against HSE06. The overlap is 1 − Σ|s − s′|/Σ(|s| + |s′|) over all atoms, and is 1 where their spins are the same. The counts and the mean are over the shells above that have a principal value of 5 MHz or more in HSE06, and the mean is of the changes' sizes, in the principal value whose axis lies nearest to that of HSE06's largest. DD-PBE0 has nearly HSE06's share of exact exchange in this host, so their agreement is little test.", "DD-PBE0": {"overlap_of_the_atoms'_spins": 0.99, "shells_with_the_same_sign_of_a": "8 of 8", "same_strongest_shell": true, "mean_change_in_the_largest_principal_value_percent": 1}, "r²SCAN": {"overlap_of_the_atoms'_spins": 0.97, "shells_with_the_same_sign_of_a": "8 of 8", "same_strongest_shell": true, "mean_change_in_the_largest_principal_value_percent": 15}, "PBEsol": {"overlap_of_the_atoms'_spins": 0.89, "shells_with_the_same_sign_of_a": "8 of 8", "same_strongest_shell": true, "mean_change_in_the_largest_principal_value_percent": 16}}, "host_crystal": {"space_group": "P2_1/c", "primitive_cell_Å": ["5.1136 0.0000 -0.0068", "0.0000 5.1816 0.0000", "-0.8647 0.0000 5.2237"], "supercell_matrix": [[-1, 2, -1], [1, 2, 1], [2, -1, -1]], "nearest_image_Å": 12.4}, "run_times": ["a rough start in PBEsol or PBEsol+U, an HSE06 relaxation, and the couplings in HSE06 and then in the three other methods, in VASP (144 atoms): 12,042 s on 16 vCPUs (AMD EPYC)."]}